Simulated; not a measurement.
{"formula": "CaAl2SiO4(OH)4", "space_group": "I4_1/a", "property": "band gap", "method": {"name": "HSE06, without phonons or spin–orbit coupling, but for the values that name the coupling", "program": "dft"}, "notes": ["Coordinates of k are in the reciprocal axes of the conventional cell."], "values": {"band_gap_eV": 6.7, "gap_type": "indirect", "valence_top_at": "zone-boundary point k = (0, 0, 1)", "conduction_bottom_at": "Γ", "least_direct_gap_eV": 6.74, "least_direct_gap_at": "Γ", "band_gap_with_spin_orbit_eV": 6.7}, "structure": {"origin_choice": 2, "cell": {"a": 4.941, "c": 23.204}, "sites": [["Ca", "4a", 0, 0.25, 0.125], ["Al", "8e", 0, 0.25, 0.2846], ["H", "16f", 0.1175, 0.0635, 0.4665], ["Si", "4b", 0, 0.25, 0.625], ["O", "16f", 0.1312, 0.4951, 0.6634], ["O", "16f", 0.1704, 0.061, 0.22]], "relaxed_in": "r²SCAN", "starting_structure": "a measured one from the Crystallography Open Database"}, "ground_state": {"method": "r²SCAN", "program": "dft", "energy_above_hull_meV_per_atom": 4, "band_gap_eV": 5.56, "magnetic_order": "none"}, "notes_on_the_results": {"notes": ["At their nearest, the two edges' k-points lie 0.27 Å⁻¹ apart.", "Spin–orbit coupling doesn't change the gap in r²SCAN on this structure, and so is taken not to change HSE06's."], "on_the_method": {"known_error": "In our tests on 19 crystals other than halides to which it gave over 6 eV, HSE06 missed the measured gap, mostly an edge of absorption, by 0.65 eV on average, and was usually too narrow."}}, "run_times": {"this_property": ["HSE06 single point with band energies (32 atoms, 25 k-points, bands at 5 k-points): 27 s on 16 vCPUs (AMD EPYC).", "r²SCAN+SOC single point with band energies (32 atoms, 49 k-points, with a search for the band edges over many further k-points): 22 s on 16 vCPUs (AMD EPYC).", "Together these used 13 vCPU-minutes.", "Of these, the runs added for a study of the band edges with spin–orbit coupling (methods run: r²SCAN+SOC) used 5.9 vCPU-minutes.", "A calculation may also rest on runs that weren't added for it."]}}